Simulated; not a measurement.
{"series": "elimination from an adsorbed fragment, as the face changes (reaction: SiH₃* + H* → SiH₂* + H₂(g); crystal: Si; cover of the other sites: H; site's atoms: Ge and Ge)", "what_changes": "the face", "about": "These values are gathered from the members' own records, and the series may have further members that aren't given here. A pair of members is compared in the methods that have both. The methods disagree on it if two put it in opposite orders, each by more than any stated margin, and it's otherwise too close to tell if one is within that margin. Signs are counted likewise. A percentage is null where the mean size is within the margin. Agreement between methods doesn't show that they're right.", "quantities": [{"quantity": "the barrier from the lowest earlier minimum on the surface to the saddle, in eV", "methods_and_checks": [{"for": ["(001)-2×1, at the two atoms of one dimer (Ge–SiH₃ and Ge–H)"], "about": "Plane-wave PAW DFT on slabs in the DFT code, with no zero-point terms. A learned potential proposed the structures, r²SCAN+rVV10 converged them, and any other method is a single point on those. This sort of step hasn't been checked against measurements. Where 17 of our saddles' energies from the gas were set against experiments, mostly for small molecules on silicon and metals, r²SCAN+rVV10 was off by 0.38 eV on average (70% of their mean size), and too low in 16. On the same structures the error was 0.30 eV (55%) in rev-vdW-DF2, 0.28 eV (51%) in RPBE. RPBE has no dispersion term, so can put a state that dispersion binds, as it does a large adsorbed molecule, far too high. The methods' agreement is therefore also counted without it."}, {"for": ["(110), at two bonded surface atoms (Ge–SiH₃ and Ge–H)"], "about": "Plane-wave PAW DFT on slabs in the DFT code, with no zero-point terms. A learned potential proposed the structures, r²SCAN+rVV10 converged them, and any other method is a single point on those. This sort of step hasn't been checked against measurements. Where 17 of our saddles' energies from the gas were set against experiments, mostly for small molecules on silicon and metals, r²SCAN+rVV10 was off by 0.38 eV on average (70% of their mean size), and too low in 16. On the same structures the error was 0.30 eV (55%) in rev-vdW-DF2, 0.28 eV (51%) in RPBE. RPBE has no dispersion term, so can put a state that dispersion binds, as it does a large adsorbed molecule, far too high. The methods' agreement is therefore also counted without it. A value “on a cluster” is a hybrid's on the slab, corrected to the named method on a cluster that is cut from it, and so isn't independent of that hybrid's."}], "members": [{"member": "(001)-2×1, at the two atoms of one dimer (Ge–SiH₃ and Ge–H)", "note": "Its own record lists a doubt.", "r²SCAN+rVV10": 2.43, "HSE06-D3(BJ)": 2.47, "rev-vdW-DF2": 2.22, "RPBE": 2.25}, {"member": "(110), at two bonded surface atoms (Ge–SiH₃ and Ge–H)", "note": "Its own record lists a doubt.", "r²SCAN+rVV10": 2.28, "CCSD(T) on a cluster": 2.58, "HSE06-D3(BJ)": 2.26, "rev-vdW-DF2": 1.98, "RPBE": 2.08, "ωB97M-V on a cluster": 2.61}], "agreement": {"margin": 0.03, "all methods but RPBE and CCSD(T) on a cluster and ωB97M-V on a cluster": {"on_each_member's_sign": {"agree": 2, "disagree": 0}, "on_each_pair's_order": {"agree": 1, "disagree": 0}}, "all methods": {"on_each_member's_sign": {"agree": 2, "disagree": 0}, "on_each_pair's_order": {"agree": 1, "disagree": 0}}, "HSE06-D3(BJ) against r²SCAN+rVV10": {"on_each_member's_sign": {"agree": 2, "disagree": 0}, "on_each_pair's_order": {"agree": 1, "disagree": 0}, "mean_difference": 0.01, "mean_absolute_difference_as_percent_of_the_mean_size": 1.3, "mean_absolute_difference_in_changes_between_members_as_percent_of_their_mean_size": 40.0}, "rev-vdW-DF2 against r²SCAN+rVV10": {"on_each_member's_sign": {"agree": 2, "disagree": 0}, "on_each_pair's_order": {"agree": 1, "disagree": 0}, "mean_difference": -0.255, "mean_absolute_difference_as_percent_of_the_mean_size": 10.8, "mean_absolute_difference_in_changes_between_members_as_percent_of_their_mean_size": 60.0}, "RPBE against r²SCAN+rVV10": {"on_each_member's_sign": {"agree": 2, "disagree": 0}, "on_each_pair's_order": {"agree": 1, "disagree": 0}, "mean_difference": -0.19, "mean_absolute_difference_as_percent_of_the_mean_size": 8.1, "mean_absolute_difference_in_changes_between_members_as_percent_of_their_mean_size": 13.3}}}, {"quantity": "the largest rise on the whole way from the reactants to the products, any desorption included, in eV", "methods_and_checks": [{"for": ["(001)-2×1, at the two atoms of one dimer (Ge–SiH₃ and Ge–H)"], "about": "Plane-wave PAW DFT on slabs in the DFT code, with no zero-point terms. A learned potential proposed the structures, r²SCAN+rVV10 converged them, and any other method is a single point on those. This sort of step hasn't been checked against measurements. Where 17 of our saddles' energies from the gas were set against experiments, mostly for small molecules on silicon and metals, r²SCAN+rVV10 was off by 0.38 eV on average (70% of their mean size), and too low in 16. On the same structures the error was 0.30 eV (55%) in rev-vdW-DF2, 0.28 eV (51%) in RPBE. RPBE has no dispersion term, so can put a state that dispersion binds, as it does a large adsorbed molecule, far too high. The methods' agreement is therefore also counted without it."}, {"for": ["(110), at two bonded surface atoms (Ge–SiH₃ and Ge–H)"], "about": "Plane-wave PAW DFT on slabs in the DFT code, with no zero-point terms. A learned potential proposed the structures, r²SCAN+rVV10 converged them, and any other method is a single point on those. This sort of step hasn't been checked against measurements. Where 17 of our saddles' energies from the gas were set against experiments, mostly for small molecules on silicon and metals, r²SCAN+rVV10 was off by 0.38 eV on average (70% of their mean size), and too low in 16. On the same structures the error was 0.30 eV (55%) in rev-vdW-DF2, 0.28 eV (51%) in RPBE. RPBE has no dispersion term, so can put a state that dispersion binds, as it does a large adsorbed molecule, far too high. The methods' agreement is therefore also counted without it. A value “on a cluster” is a hybrid's on the slab, corrected to the named method on a cluster that is cut from it, and so isn't independent of that hybrid's."}], "members": [{"member": "(001)-2×1, at the two atoms of one dimer (Ge–SiH₃ and Ge–H)", "note": "Its own record lists a doubt.", "r²SCAN+rVV10": 2.43, "HSE06-D3(BJ)": 2.47, "rev-vdW-DF2": 2.26, "RPBE": 2.25}, {"member": "(110), at two bonded surface atoms (Ge–SiH₃ and Ge–H)", "note": "Its own record lists a doubt.", "r²SCAN+rVV10": 2.28, "CCSD(T) on a cluster": 2.58, "HSE06-D3(BJ)": 2.26, "rev-vdW-DF2": 1.98, "RPBE": 2.08, "ωB97M-V on a cluster": 2.61}], "agreement": {"margin": 0.03, "all methods but RPBE and CCSD(T) on a cluster and ωB97M-V on a cluster": {"on_each_member's_sign": {"agree": 2, "disagree": 0}, "on_each_pair's_order": {"agree": 1, "disagree": 0}}, "all methods": {"on_each_member's_sign": {"agree": 2, "disagree": 0}, "on_each_pair's_order": {"agree": 1, "disagree": 0}}, "HSE06-D3(BJ) against r²SCAN+rVV10": {"on_each_member's_sign": {"agree": 2, "disagree": 0}, "on_each_pair's_order": {"agree": 1, "disagree": 0}, "mean_difference": 0.01, "mean_absolute_difference_as_percent_of_the_mean_size": 1.3, "mean_absolute_difference_in_changes_between_members_as_percent_of_their_mean_size": 40.0}, "rev-vdW-DF2 against r²SCAN+rVV10": {"on_each_member's_sign": {"agree": 2, "disagree": 0}, "on_each_pair's_order": {"agree": 1, "disagree": 0}, "mean_difference": -0.235, "mean_absolute_difference_as_percent_of_the_mean_size": 10.0, "mean_absolute_difference_in_changes_between_members_as_percent_of_their_mean_size": 86.7}, "RPBE against r²SCAN+rVV10": {"on_each_member's_sign": {"agree": 2, "disagree": 0}, "on_each_pair's_order": {"agree": 1, "disagree": 0}, "mean_difference": -0.19, "mean_absolute_difference_as_percent_of_the_mean_size": 8.1, "mean_absolute_difference_in_changes_between_members_as_percent_of_their_mean_size": 13.3}}}, {"quantity": "the reaction energy, in eV", "methods_and_checks": [{"for": ["(001)-2×1, at the two atoms of one dimer (Ge–SiH₃ and Ge–H)"], "about": "Plane-wave PAW DFT on slabs in the DFT code, with no zero-point terms. A learned potential proposed the structures, r²SCAN+rVV10 converged them, and any other method is a single point on those. This sort of step hasn't been checked against measurements. Where 17 of our saddles' energies from the gas were set against experiments, mostly for small molecules on silicon and metals, r²SCAN+rVV10 was off by 0.38 eV on average (70% of their mean size), and too low in 16. On the same structures the error was 0.30 eV (55%) in rev-vdW-DF2, 0.28 eV (51%) in RPBE. RPBE has no dispersion term, so can put a state that dispersion binds, as it does a large adsorbed molecule, far too high. The methods' agreement is therefore also counted without it."}, {"for": ["(110), at two bonded surface atoms (Ge–SiH₃ and Ge–H)"], "about": "Plane-wave PAW DFT on slabs in the DFT code, with no zero-point terms. A learned potential proposed the structures, r²SCAN+rVV10 converged them, and any other method is a single point on those. This sort of step hasn't been checked against measurements. Where 17 of our saddles' energies from the gas were set against experiments, mostly for small molecules on silicon and metals, r²SCAN+rVV10 was off by 0.38 eV on average (70% of their mean size), and too low in 16. On the same structures the error was 0.30 eV (55%) in rev-vdW-DF2, 0.28 eV (51%) in RPBE. RPBE has no dispersion term, so can put a state that dispersion binds, as it does a large adsorbed molecule, far too high. The methods' agreement is therefore also counted without it. A value “on a cluster” is a hybrid's on the slab, corrected to the named method on a cluster that is cut from it, and so isn't independent of that hybrid's."}], "members": [{"member": "(001)-2×1, at the two atoms of one dimer (Ge–SiH₃ and Ge–H)", "note": "Its own record lists a doubt.", "r²SCAN+rVV10": 1.17, "HSE06-D3(BJ)": 1.27, "rev-vdW-DF2": 1.07, "RPBE": 1.01}, {"member": "(110), at two bonded surface atoms (Ge–SiH₃ and Ge–H)", "note": "Its own record lists a doubt.", "r²SCAN+rVV10": 1.53, "HSE06-D3(BJ)": 1.62, "rev-vdW-DF2": 1.44, "RPBE": 1.3}], "agreement": {"margin": 0.03, "all methods but RPBE": {"on_each_member's_sign": {"agree": 2, "disagree": 0}, "on_each_pair's_order": {"agree": 1, "disagree": 0}}, "all methods": {"on_each_member's_sign": {"agree": 2, "disagree": 0}, "on_each_pair's_order": {"agree": 1, "disagree": 0}}, "HSE06-D3(BJ) against r²SCAN+rVV10": {"on_each_member's_sign": {"agree": 2, "disagree": 0}, "on_each_pair's_order": {"agree": 1, "disagree": 0}, "mean_difference": 0.095, "mean_absolute_difference_as_percent_of_the_mean_size": 7.0, "mean_absolute_difference_in_changes_between_members_as_percent_of_their_mean_size": 2.8}, "rev-vdW-DF2 against r²SCAN+rVV10": {"on_each_member's_sign": {"agree": 2, "disagree": 0}, "on_each_pair's_order": {"agree": 1, "disagree": 0}, "mean_difference": -0.095, "mean_absolute_difference_as_percent_of_the_mean_size": 7.0, "mean_absolute_difference_in_changes_between_members_as_percent_of_their_mean_size": 2.8}, "RPBE against r²SCAN+rVV10": {"on_each_member's_sign": {"agree": 2, "disagree": 0}, "on_each_pair's_order": {"agree": 1, "disagree": 0}, "mean_difference": -0.195, "mean_absolute_difference_as_percent_of_the_mean_size": 14.4, "mean_absolute_difference_in_changes_between_members_as_percent_of_their_mean_size": 19.4}}}]}